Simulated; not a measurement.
{"formula": "Pd2ZnIn", "space_group": "Fm-3m", "property": "plasma frequency and Fermi velocity", "method": {"name": "r²SCAN", "program": "The DFT code and BoltzTraP2 26.3.1", "known_error": "In our tests on 28 metals, its plasma frequencies missed the measured ones by 13% in the median and were mostly too high, most of all in the magnets Fe and FeSn, at 1.7 and 2.6 times the measured."}, "notes": ["BoltzTraP2 interpolated the bands from 120 irreducible k-points. The sums over the Fermi surface are at 300 K, without spin–orbit coupling. The plasma frequency is Drude's, unscreened. All electrons are taken to have one mean free path λ, which isn't calculated. Correlations that make electrons heavier are left out."], "values": {"plasma_frequency_eV": 8.13, "rms_fermi_velocity_1e5_m_per_s": 10.8, "resistivity_times_mean_free_path_1e-16_ohm_m2": 8.12}, "structure": {"cell": {"a": 6.316}, "sites": [["Pd", "8c", 0.25, 0.25, 0.25], ["Zn", "4a", 0, 0, 0], ["In", "4b", 0.5, 0.5, 0.5]], "relaxed_in": "r²SCAN", "starting_structure": "a calculated one from the Alexandria database"}, "ground_state": {"method": "r²SCAN", "program": "dft", "energy_above_hull_meV_per_atom": 27, "magnetic_order": "none"}, "notes_on_the_results": {"notes": ["On their own k-mesh, these sums have 0.34 states per eV and atom at the Fermi level."]}, "run_times": {"this_property": ["r²SCAN single point with band energies, 3 runs (4 atoms, 9×9×9 k-mesh): from 6 s (bands at 56 k-points) to 10 s (bands at 320 k-points) on 4 vCPUs (AMD EPYC), summing to 23 s.", "BoltzTraP2, band interpolation and Boltzmann transport, 2 runs (4 atoms, 3 bands): 7 s (56 irreducible k-points) and 7 s (120 irreducible k-points) on 4 vCPUs (Intel Xeon).", "Together these used 2.5 vCPU-minutes."]}}